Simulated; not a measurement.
{"formula": "WO3", "space_group": "P2_12_12_1", "property": "lattice thermal conductivity", "of": {"temperature_K": 300}, "method": {"name": "the phonons' Boltzmann equation with three-phonon, four-phonon and isotope scattering, and wave-like tunnelling between branches, on forces from r²SCAN", "program": "The DFT code, phono3py 4.13 and FourPhonon 1.3, with our own scripts for the force constants", "known_error": "In our test of r²SCAN near 300 K on 44 crystals that are bonded in three dimensions, it lay typically 13% above single crystals' measured values and 50% above polycrystals', and one in ten was off by a factor of 2."}, "notes": ["The conductivity is a mean over directions, for the perfect lattice as it is at 0 K, whether or not that survives to this temperature.", "The force constants were fitted to the forces in 86 randomly displaced supercells, with Born charges found by perturbation theory with r²SCAN.", "The strongest bonds set the cubic forces' share, which says little of a loosely held atom.", "The carriers' medians are weighted by the heat that each mode carries, and that of the free path needn't be the product of the other two. These medians follow whichever modes still carry the heat, so more scattering can raise them.", "Branches are counted from the lowest at each wavevector.", "The phonons' mesh has 405 wavevectors, and a listed mode's share of the heat is that of all its equivalent wavevectors together. The modes nearest Γ also stand for the longer waves that the mesh misses, so their shares, and those of the lowest frequencies, depend on the mesh.", "Tunnelling between branches is in the conductivity, and is left out of the shares of the heat and of the medians.", "The grains' walls are taken to scatter every phonon. The values by axis within one grain have the bulk crystal's tunnelling.", "An element's sites are numbered in the order in which the structure lists them.", "Wavevectors q are in the reciprocal axes of the conventional cell.", "The values leave out spin–orbit coupling.", "The remaining notes are on the crystal's structure and ground state.", "The gap in r²SCAN is typically 20 to 30% too narrow, by our tests."], "structure": {"cell": {"a": 5.196, "b": 5.287, "c": 7.736}, "sites": [["W", "4a", 0.2348, 0.0028, 0.0361], ["O", "4a", 0.0364, 0.2873, 0.0329], ["O", "4a", 0.0306, 0.2789, 0.467], ["O", "4a", 0.1845, 0.0078, 0.7559]], "relaxed_in": "r²SCAN", "starting_structure": "a calculated one from the Alexandria database"}, "values": {"conductivity_W_per_m_K": 7.8, "conductivity_by_axis_W_per_m_K": {"a": 7.9, "b": 10, "c": 5.4}, "isotopically_pure_conductivity_W_per_m_K": 7.9, "conductivity_in_100_nm_grains_W_per_m_K": 6.4, "conductivity_by_axis_within_one_100_nm_grain_W_per_m_K": {"a": 6.7, "b": 8.1, "c": 4.4}, "frequency_below_which_heat_is_carried_in_100_nm_grains_cm-1": {"50%": 92, "90%": 302}, "percent_of_heat_by_the_lowest_three_branches_in_100_nm_grains": 48, "lattice_thermal_diffusivity_mm2_per_s": 3.5, "isochoric_heat_capacity_MJ_per_m3_K": 2.27, "heat_carriers": {"median_free_path_nm": 17, "median_speed_km_per_s": 2.8, "median_lifetime_ps": 5.0, "percent_of_heat_capacity_that_carries_half_the_heat": 4.5}, "frequency_below_which_heat_is_carried_cm-1": {"50%": 84, "90%": 273}, "percent_of_heat_by_frequency_cm-1": {"0 to 50": 22, "50 to 100": 40, "100 to 150": 18, "150 to 200": 5, "200 to 250": 3, "250 to 300": 3, "300 to 350": 2, "350 to 400": 2, "over 400": 4}, "percent_of_heat_by_branch": {"1": 21, "2": 19, "3": 16, "4": 9, "5": 7, "6": 5, "7 to 48": 24}, "modes_that_carry_the_most_heat": [{"branch": 2, "at": "q = (0, 0, 1/5)", "equivalent_wavevectors": 2, "frequency_cm-1": 23, "speed_km_per_s": 2.5, "lifetime_ps": 94, "percent_of_heat": 1.7}, {"branch": 1, "at": "q = (0, 1/9, 0)", "equivalent_wavevectors": 2, "frequency_cm-1": 18, "speed_km_per_s": 2.8, "lifetime_ps": 91, "percent_of_heat": 1.5}, {"branch": 2, "at": "q = (1/9, 1/9, 0)", "equivalent_wavevectors": 4, "frequency_cm-1": 29, "speed_km_per_s": 2.6, "lifetime_ps": 46, "percent_of_heat": 1.3}, {"branch": 3, "at": "q = (0, 1/9, 0)", "equivalent_wavevectors": 2, "frequency_cm-1": 33, "speed_km_per_s": 4.8, "lifetime_ps": 23, "percent_of_heat": 1.1}, {"branch": 1, "at": "q = (1/9, 1/9, 1/5)", "equivalent_wavevectors": 8, "frequency_cm-1": 35, "speed_km_per_s": 2.5, "lifetime_ps": 21, "percent_of_heat": 1.0}, {"branch": 3, "at": "q = (1/9, 1/9, 1/5)", "equivalent_wavevectors": 8, "frequency_cm-1": 55, "speed_km_per_s": 4.2, "lifetime_ps": 7.0, "percent_of_heat": 1.0}, {"branch": 3, "at": "q = (0, 1/9, 1/5)", "equivalent_wavevectors": 4, "frequency_cm-1": 48, "speed_km_per_s": 4.4, "lifetime_ps": 11, "percent_of_heat": 1.0}, {"branch": 1, "at": "q = (1/9, 1/9, 0)", "equivalent_wavevectors": 4, "frequency_cm-1": 26, "speed_km_per_s": 2.6, "lifetime_ps": 35, "percent_of_heat": 1.0}], "heat_capacity_weighted_anharmonic_linewidth_percent_of_frequency": 1.7, "cubic_forces_at_classical_thermal_displacements_percent_of_harmonic": 13, "four_phonon_percent_of_heat_carrying_phonons_scattering": 6, "tunnelling_percent_of_conductivity": 6}, "ground_state": {"method": "r²SCAN", "program": "dft", "energy_above_hull_meV_per_atom": 0, "magnetic_order": "none"}, "notes_on_the_results": {"notes": ["The conductivity would be 6% higher without four-phonon scattering, and 4% lower in the relaxation-time approximation.", "Our own correction for the longest sound waves, which phono3py's mesh samples poorly, gives 7% of the conductivity.", "Tunnelling isn't calculated again for the mean values without four-phonon scattering, with one isotope of each element and in grains, but is held at 0.49 W/(m K).", "By the fitted force constants, the lowest optical mode at Γ is 57 cm⁻¹, moving the atoms mostly along a, with 71% of its kinetic energy on W and 29% on O (19% on O2); and the lowest mode of the waves that double the cell, at q = (0, 0, 1/2), is 46 cm⁻¹, with 85% of its kinetic energy on W and 15% on O.", "A separate calculation of its harmonic spectrum, by frozen waves, found no imaginary mode at its own wavevectors."]}, "run_times": {"this_property": ["Drawing of randomly displaced supercells: 2 s on 4 vCPUs (AMD EPYC).", "r²SCAN single point, 62 runs: from 8 s (80 atoms, 4 k-points) to 19 s (80 atoms, 6 k-points) on 16 vCPUs (AMD EPYC), summing to 13 min.", "r²SCAN single point, 28 runs: from 13 s (48 atoms, 6 k-points) to 27 s (48 atoms, 2×2×2 k-mesh) on 4 vCPUs (AMD EPYC), summing to 9.6 min.", "r²SCAN DFPT permittivity and Born charges with their ground state (16 atoms, 72 k-points, further k-points of its own for the field's response): 24 s on 16 vCPUs (AMD EPYC).", "phono3py and FourPhonon, phonon Boltzmann transport with three-phonon scattering and randomly sampled four-phonon processes, after a fit of force constants to given forces (16 atoms, 405 three-phonon q-points): 5.0 min on 16 vCPUs (Intel Xeon).", "Together these used 5.6 vCPU-hours."]}}